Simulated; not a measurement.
{"formula": "Li2NpO4", "space_group": "Pnma", "property": "orbital make-up of the electronic states", "method": {"name": "r²SCAN+U (U = 1 eV on Np), with Löwdin's projections of the states", "program": "dft", "known_error": "We haven't tested it with a U on an f shell, and without a U another choice of orbitals often changes a share by 10 to 60% of itself, and typically moves a centre by 0.1 eV, or by 0.3 for an early metal's d and 0.7 for a metal's p."}, "notes": ["The DFT code projects the states on free atoms' orbitals, made orthogonal by Löwdin's method, and our own script averages over energy, so counts and shares are approximate.", "A shell's centre is the mean energy of the middle 80% of its filled states, over all its element's atoms, and its marks are the means around their 10% and 90% points. Its count includes its share of the bonds, so a formally empty shell has one too.", "What a shell has below the lowest energy that is counted, as in the 2s bands of N, O and F, is left out, so its count can be short.", "Energies are from the valence-band top, and states are counted down to −12 eV. A shell may have gaps between its marks, so its centre is a mean and needn't be a level. Weight in a distant band can pull a mark far out, and the centre too.", "The U lowers the filled states of the shell that it acts on and raises the empty ones, so these figures depend on its size.", "In reality the 5f states of Np are much changed by spin–orbit coupling and by correlation, which are left out, so their figures are only a rough guide.", "The shares of the highest filled and the lowest empty state are means over any states that are degenerate with them. Those within 0.3 eV can differ, since a flatter band nearby can outweigh that state.", "The rest of the states lies in shells that aren't named, such as most elements' outer s, or in no orbital, as between the atoms. Most metals' empty p shells aren't projected on, so their neighbours' counts and shares take in part of that weight.", "The d shell of Np is wide enough to take in part of the neighbours' states, so its weight in the filled states can be too high.", "The remaining notes are on the crystal's structure and ground state.", "The ground state's moments on neptunium are the spins alone, without the orbital moments that spin–orbit coupling brings. The real moments on neptunium, and their order, may be quite different, or they may vanish.", "With spin–orbit coupling a gap in r²SCAN+U is usually too narrow, so it needn't be nearer the real one than the gap without.", "r²SCAN+U can choose the wrong magnetic order, or give one to a crystal that really has none."], "caution": "The crystal's structure or ground state is in some doubt; see the notes after the results.", "values": {"filled_shells": {"Np 6d": {"electrons_per_atom": 1.7, "centre_eV": -3.18, "lower_mark_eV": -4.0, "upper_mark_eV": -1.8}, "Np 5f": {"electrons_per_atom": 3.6, "centre_eV": -1.23, "lower_mark_eV": -2.7, "upper_mark_eV": 0.0}, "O 2p": {"electrons_per_atom": 4.7, "centre_eV": -2.04, "lower_mark_eV": -3.7, "upper_mark_eV": -0.4}}, "shares_within_0.3_eV_of_the_valence_band_top_percent": {"O 2p": 50, "Np 5f": 45, "the rest": 5}, "shares_within_0.3_eV_of_the_conduction_band_bottom_percent": {"Np 5f": 92, "O 2p": 6, "Np 6d": 1, "the rest": 2}, "shares_of_the_highest_filled_state_percent": {"Np 5f": 65, "O 2p": 33, "the rest": 2}, "shares_of_the_lowest_empty_state_percent": {"Np 5f": 96, "O 2p": 3, "the rest": 1}}, "structure": {"cell": {"a": 10.422, "b": 6.024, "c": 5.097}, "sites": [["Li", "4a", 0, 0, 0], ["Li", "4c", 0.0756, 0.25, 0.4586], ["Np", "4c", 0.2609, 0.25, 0.0121], ["O", "4c", 0.1029, 0.25, 0.8244], ["O", "4c", 0.4117, 0.25, 0.2163], ["O", "8d", 0.1633, 0.0127, 0.2647]], "relaxed_in": "r²SCAN+U (U = 1 eV on Np)", "starting_structure": "a guess, made by putting other elements into another crystal's structure, and relaxing or resizing it with learned potentials"}, "ground_state": {"method": "r²SCAN+U", "program": "dft", "energy_above_hull_meV_per_atom": 0, "magnetic_order": "antiferromagnetic"}, "notes_on_the_results": {"notes": ["The remaining notes are on the crystal's structure and ground state.", "The electrons with a U may settle in several states, and this is the lowest that a search found in this cell."]}, "run_times": {"this_property": ["r²SCAN+U single point with density of states (28 atoms, 60 k-points, 594-point k-mesh for the density of states, spin-polarised): 5.5 min on 16 vCPUs (Intel Xeon)."]}}